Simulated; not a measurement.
{"step": "SiCl4* → SiCl3* + Cl*", "face": "Mo(111)", "about": "Part of a network of reactions for the thermal atomic layer deposition of Mo on itself. The slab was cut from the crystal at rev-vdW-DF2's lattice (a = 3.149 Å), and is 9.7 Å thick, with its lowest 50% of atoms held. In rev-vdW-DF2 its surface energy is 8% above that of the lowest face that was tried, (110). In rev-vdW-DF2's tests of this slab with Cl, CO and an adatom, a finer k-mesh than the energies' moved an energy of adsorption by up to 0.03 eV (1.5%), a wider cell (where the site was the same) by 0.010 eV (0.6%), and more held layers by 0.06 eV (3.7%), where the percentages are of those energies' mean size.", "method": "Plane-wave PAW DFT in our DFT code. rev-vdW-DF2 made the structures and vibrations, from starts that learned potentials proposed, and r²SCAN+rVV10, optB88-vdW and RPBE are single points on those structures. optB88-vdW is close kin to rev-vdW-DF2, so their agreement shows little, and RPBE has no dispersion, so it binds large fragments too weakly. A star marks what is adsorbed. Each fragment is alone in its cell on a clean face, where a film that grows is crowded and rough. Energies are electronic, with no zero-point energy unless they say so. The slab is Mo84, with its lowest 42 atoms held, in a cell of 1.20 nm² by 27.5 Å, with a dipole correction. Its k-mesh is 2×2 shifted for structures and 3×3 shifted for energies, which are extrapolated from a Gaussian smearing of 0.2 eV. Each energy had a search for lower electronic states. rev-vdW-DF2's also tested for a magnet, and the other methods have spin only where it found one. Wavenumbers are with the slab held still, so by the reduced mass the stretch of a bond to one of its atoms is too low, by up to about half where that atom is much the lighter. Reactants and products are each at their lowest found, and apart, from runs that aren't among those timed here. For a metal complex that any cycle doses, a whole silane, H2, O2, O3 and N2O, that is only among the forms in which it lands from the gas. Free molecules and solids were relaxed in rev-vdW-DF2 too, in cells and meshes of their own, and each method has one cutoff for them and the slab. Atoms count as bonded within 1.22 times the sum of their covalent radii plus 0.1 Å, and hollows of different stacking aren't told apart.", "search": "The learned potential PET-MAD began 18 scans and 40 guesses with the bonds half made, and refined the lowest, which it also tried at 24 other places. Another learned potential climbed from 32 copies of the lowest tops. DFT tried 2 of the lowest paths, and a lower one may exist. Moves between sites and conformers are taken to be faster than the step. One calculator jumped between all these structures, which is the likely cause of any warning on its trajectory's energy.", "known_errors": ["Against 15 barriers of small molecules on Ru, Rh, Ir and NiAl, derived from measurements (three are those of functionals that match molecular beams, one of them RPBE), the mean absolute error was 0.41 eV (46% of the mean size) in rev-vdW-DF2, 0.50 (55%) in r²SCAN+rVV10, 0.35 (39%) in optB88-vdW and 0.16 (18%) in RPBE. On average rev-vdW-DF2 put the 7 from the gas 0.56 eV (77%) too low, the 5 splittings on the surface 0.29 eV (31%) too low and the 3 recombinations 0.28 eV (22%) too high. In rev-vdW-DF2, 29 differences between them of over 0.2 eV (0.87 on average) were 58% off, and 86% had the right sign. So rev-vdW-DF2 missed our pass mark (0.2 eV and 25%, with differences under 50% off and 85% right in sign). RPBE met it. Trends between faces are barely tested. No measured case had a halogen, a precursor or a large ligand, or was on Mo or a silicide.", "A random 162 steps were searched again on PET-MAD alone, about three times as hard and from another seed. In rev-vdW-DF2 its top was over 0.1 eV lower (about 14% of a typical barrier) in 24, and that much higher in 11. Only 10 of the lower ones were converged saddles that lead to the products, and those were at most 0.5 eV lower.", "As a test of the program alone, VASP made r²SCAN+rVV10 single points on the same structures for 1099 steps of smaller fragments without spin. Its barriers differed from our DFT code's by a mean 0.004 eV (0.6% of their mean size), and by at most 0.03."], "outcome": "On the lowest proposed path DFT found no saddle, and its start relaxed straight to the products. The top is no stationary point: DFT relaxed it with its reacting coordinates held where PET-MAD's path was highest, and with springs on any other bond within the adsorbate that was about to part. Its distances from the slab were held too, as a first relaxation slid away from that point or was otherwise unsound.", "top_above_the_free_molecule_eV": {"rev-vdW-DF2": -0.99, "r²SCAN+rVV10": -0.83, "optB88-vdW": -1.16, "RPBE": 0.0, "range": "1.16 eV, 156% of their mean size (0.33 eV without RPBE)", "signs": "too near zero to tell"}, "rates": {"about": "By transition-state theory, at kT/h over the highest in free energy of the top and the two sides, with no tunnelling, diffusion or count of equivalent paths. Where two fragments meet, a constant is per site, and is to be multiplied by both coverages. The adsorbate's atoms vibrate harmonically on a rigid slab, with imaginary modes and those under 50 cm⁻¹ raised to that, which understates the entropy of what is loosely bound.", "°C": [200, 300, 400], "backward": {"rev-vdW-DF2_zero_point_change_to_the_top_eV": -0.04, "rev-vdW-DF2_prefactor_over_the_top_at_300_°C_per_s": "1.4e+14", "log10_rate_constant_per_s": {"rev-vdW-DF2": [-17.6, -12.0, -8.1], "r²SCAN+rVV10": [-23.4, -16.8, -12.1], "optB88-vdW": [-16.1, -10.7, -7.0], "RPBE": [-14.6, -9.6, -6.0], "range": [8.8, 7.2, 6.1], "range_without_RPBE": [7.3, 6.1, 5.1]}}}, "in_rev-vdW-DF2": {"apart": {"Cl*": "Cl to 3 Mo", "SiCl3*": "Cl to 1 Mo (×3); Si to 4 Mo"}, "along_the_path": {"top": {"eV_against_the_top_on_the_structures_mesh": 0.0, "parting_Cl1–Si2_Å": 2.6, "bonded": "Cl to 1 Mo (×3)"}, "after": {"eV_against_the_top_on_the_structures_mesh": -5.63, "parting_Cl1–Si2_Å": 5.15, "bonded": "Cl to 3 Mo (×2); Si to 7 Mo; Cl to 1 Mo; Cl to 2 Mo"}}, "at_the_top": {"bonds_to_the_slab_Å": {"Cl1–Mo(s)": [2.5], "Cl4–Mo(s)": [2.5], "Cl5–Mo(s)": [2.53]}, "own_bonds_Å": {"Cl1–Si2": 2.6, "Si2–Cl3": 2.13, "Si2–Cl4": 2.59, "Si2–Cl5": 2.17}, "bader_charge_e": -1.12, "bader_charges_e": {"Cl1": -0.6, "Si2": 1.49, "Cl3": -0.7, "Cl4": -0.59, "Cl5": -0.71}, "work_function_eV": {"clean": 4.27, "with_it": 5.2}, "d_band_centre_of_the_bonded_atoms_when_clean_eV": -0.09, "largest_move_of_a_slab_atom_Å": 0.08, "wavenumbers_cm-1": "104i 96i 38i 4 32 35 54 58 86 132 174 185 248 383 438", "structure_Å": "Cl1 0.00 0.00 2.55; Si2 -2.45 0.69 3.08; Cl3 -2.70 0.88 5.19; Cl4 -4.21 -1.14 2.55; Cl5 -3.36 2.58 2.53; Mo(s) -0.09 0.28 0.06; Mo(s) -4.39 -1.21 0.07; Mo(s) -3.51 3.19 0.08"}}, "notes": ["SiCl4* has no energy, as it relaxed to 4 Cl* + Si*.", "Past the top further bonds part, to give SiCl* + 3 Cl*, so the path doesn't end at the equation's products, and any backward rate follows only from detailed balance."], "doubts": ["Some of these results are doubtful; see the notes after them."], "notes_on_the_results": {"doubts": ["On PET-MAD the molecule broke as it landed in 37 of 112 tries, so it probably also has a faster way to split than this one."]}, "run_times": ["a search for a fragment's poses with the learned potential PET-MAD (89 atoms): 677 s on 16 vCPUs (AMD EPYC).", "a search for a step's saddles with the learned potential PET-MAD (89 atoms): 2,766 s on 16 vCPUs (Intel Xeon).", "rev-vdW-DF2 search for a saddle and its ends in our DFT code, with the learned potential PET-MAD choosing the steps, 3 runs (89 atoms): 783 to 5,129 s each on 16 vCPUs (Intel Xeon).", "rev-vdW-DF2 relaxation of a slab in our DFT code (84 atoms): 71 s on 16 vCPUs (Intel Xeon).", "rev-vdW-DF2 single point on a slab in our DFT code, with a search for lower electronic states, 2 runs (84 atoms): 73 to 595 s each on 16 vCPUs (AMD EPYC, Intel Xeon).", "r²SCAN+rVV10 single point on a slab in our DFT code, with a search for lower electronic states, 2 runs (84 to 89 atoms): 220 to 349 s each on 16 vCPUs (AMD EPYC, Intel Xeon).", "optB88-vdW single point on a slab in our DFT code, with a search for lower electronic states, 2 runs (84 to 89 atoms): 70 to 210 s each on 16 vCPUs (AMD EPYC, Intel Xeon).", "RPBE single point on a slab in our DFT code, with a search for lower electronic states, 2 runs (84 to 89 atoms): 80 to 155 s each on 16 vCPUs (AMD EPYC, Intel Xeon).", "searches for saddles and their ends with a learned potential, and not DFT (89 atoms): 13 s on one shared H100.", "rev-vdW-DF2 relaxation of a held top in our DFT code, with the learned potential PET-MAD choosing the steps (89 atoms): 184 s on 16 vCPUs (AMD EPYC).", "a run of our DFT code that needed more memory (89 atoms): 1,323 s on 16 vCPUs (Intel Xeon).", "rev-vdW-DF2 single point on a slab in our DFT code, with a search for lower electronic states (89 atoms): 576 s on 32 vCPUs (Intel Xeon).", "rev-vdW-DF2 force constants of an adsorbate by finite differences in our DFT code (89 atoms): 686 s on 16 vCPUs (AMD EPYC)."]}